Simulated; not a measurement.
{"material": "amorphous SiO₂/largely crystalline HfO₂ with an oxide layer of 75% Al and 25% P", "family": "dipole layers between amorphous silica and largely crystalline hafnia", "design": {"dopant": "Al", "codopant": "P", "share": 25}, "added_cations_1e14_per_cm2": {"Al": 5.44, "P": 1.81}, "method": "Learned potentials made this structure. NEP89 quenched the two films, and PET-MAD relaxed them, and then, with every mass set to 25 u, melted the middle of the stack at 5000 K, held it at 3200 K for 4.5 ps, cooled it to 1400 K in 9 ps and then to 100 K, and relaxed it. r²SCAN at 500 eV (PAW, Γ point, dipole correction) then relaxed it for up to 12 steps, towards 0.12 eV/Å. Atoms tagged 0 stayed where the potentials put them, and those tagged 2 moved as one body. The undoped stacks' and crystalline oxides' values were calculated beforehand in the DFT code, with the same PAW files. A threshold shift is the vacuum step of a blank, which is the same stack with a layer of HfO₂, less this stack's. In trials with P alone, no chain of bonds joined the silica to the hafnia in 3 of 16 cells. The shift of such a cell is that of two separate faces with the oxide between them, and not of a bonded gate stack.", "check_against_measurements": "This method missed its check: for six elements, differences between mean shifts were 0.32 V off, where 0.25 was allowed and predicting no change gives 0.44. That supports a large change's direction, and not its size. The other quantities are unchecked. Measured with Al alone, in other stacks: +40 mV for each 10¹⁴/cm² (Suarez-Segovia et al., IEEE Electron Device Letters), and +0.12 V for 0.56 nm of its oxide (Zheng et al., IEEE Transactions on Electron Devices, 2022). No measured shift was compared for P.", "limits": "There is no silicon channel, gate metal or fixed charge, and the layer was put at the interface by hand. The potentials have no explicit long-range electrostatics. PET-MAD's energies favour large dipoles more than r²SCAN's do, so it probably exaggerates differences between layers. The slab's free faces can set its gap. The melt's height is fixed by an assumed volume for each oxide, which the added thickness mostly repeats.", "note": "This is one small glass. Its step scatters from glass to glass by 0.6 to 1.2 V, depending on the layer, so only the mean of many is a prediction. A state's shares are as the DFT code divides it among the atoms, and another division would give other shares.", "zero_of_the_shifts": "The blank only adds HfO₂ to HfO₂, which should shift nothing, yet its vacuum step lies 0.26 ± 0.05 V from that of the stack with no layer, for an unknown cause. So the zero of these shifts is unsure by about that much, and those from the blank were mostly more negative than the measured ones.", "threshold_shift_of_all_cells_V": {"mean": 0.041, "standard_error": 0.094, "cells": 127, "mean_from_the_stack_with_no_layer": 0.302}, "r2SCAN": {"vacuum_step_hafnia_less_silica_eV": -2.567, "slab_gap_eV": 2.679, "highest_filled_state_shares": {"O": 0.93, "Si": 0.06, "Hf": 0.0, "Al": 0.0, "P": 0.0}, "lowest_empty_state_shares": {"O": 0.4, "Si": 0.0, "Hf": 0.6, "Al": 0.0, "P": 0.0}, "threshold_shift_V": 1.179, "largest_force_left_eV_per_angstrom": 0.099, "dopants": {"Al": {"effective_coordination_number": 4.36, "oxygen_bond_angstrom": 1.801, "share_of_its_oxygens_on_Si": 0.26, "share_of_its_oxygens_on_Hf": 0.61}, "P": {"effective_coordination_number": 3.97, "oxygen_bond_angstrom": 1.536, "share_of_its_oxygens_on_Si": 0.12, "share_of_its_oxygens_on_Hf": 0.5}}, "Si_O_Si_bridges": 43, "oxygens_on_one_Si": 9, "O_O_bonds": 0}, "structure_from_the_learned_potentials": {"cell_angstrom": [10.5, 10.5, 29.0], "elements": "O O O Si O O Si Si O O O O O O Si O O Si Si O O O Si O O Si Si Si Si O O O Si Si O O O O O O O O O Si O Si O O O O O O Si Si Si O Si O Si O Si O O Si O Si Si O O O O O O O Hf O O O Hf O O O Hf O O O O Hf Hf Hf O Hf Hf Hf O Hf Hf O Hf O Hf Hf O O O Hf Hf O O O O O Hf O O O Hf O O O Hf Hf O Hf O Hf Hf O O O O O O O O O Hf O O O O O O O O Al P Al O Al O O Al O P O O Al O O O O O Al O O", "tags": "0010101110110011100001100000111101010111100011001100110001111111000011002121222112111212221121211121112122122111121222122221211111122211222212121111111111111111111111", "positions_angstrom": [[1.993, 1.491, 8.906], [4.124, 2.274, 7.51], [2.261, 8.336, 12.169], [9.264, 4.665, 5.985], [8.771, 9.243, 10.304], [5.684, 2.677, 5.478], [5.002, 10.461, 9.467], [3.729, 3.91, 11.283], [7.728, 1.018, 10.255], [8.797, 4.752, 7.54], [7.307, 8.369, 12.283], [0.895, 5.689, 9.629], [2.145, 7.383, 7.97], [10.11, 0.345, 8.662], [6.453, 5.293, 10.638], [10.08, 8.77, 12.509], [3.396, 3.603, 9.737], [0.971, 0.713, 7.899], [4.201, 2.12, 5.904], [4.209, 0.537, 5.542], [8.827, 8.846, 5.995], [3.677, 2.803, 12.414], [8.621, 10.496, 9.289], [0.707, 1.694, 6.616], [6.186, 9.282, 5.974], [2.077, 8.446, 6.737], [9.853, 7.606, 6.305], [4.667, 9.713, 6.362], [2.92, 1.859, 15.981], [4.754, 8.006, 12.667], [7.908, 5.105, 11.384], [6.659, 4.709, 9.13], [0.854, 7.152, 8.934], [8.941, 3.843, 11.235], [7.365, 2.613, 7.609], [5.23, 4.55, 11.356], [4.688, 10.034, 7.951], [4.092, 1.672, 14.936], [0.445, 6.454, 12.089], [0.767, 8.237, 10.129], [3.08, 9.492, 14.24], [10.065, 7.369, 7.931], [2.804, 2.816, 5.331], [7.881, 3.848, 8.527], [4.702, 1.344, 10.006], [7.556, 1.349, 11.907], [1.689, 9.894, 7.342], [1.978, 3.761, 7.608], [0.008, 4.044, 11.544], [6.064, 6.846, 10.583], [3.549, 8.567, 6.062], [7.71, 10.076, 7.998], [3.295, 8.119, 13.406], [1.035, 5.246, 11.203], [2.926, 2.761, 8.477], [8.186, 3.61, 5.312], [1.425, 3.113, 6.222], [5.511, 9.289, 10.422], [8.64, 9.221, 11.927], [8.428, 0.167, 12.601], [5.874, 8.134, 11.528], [8.396, 2.699, 12.215], [6.159, 1.436, 12.671], [0.774, 7.986, 11.738], [9.304, 6.249, 5.568], [7.235, 2.443, 5.987], [7.643, 9.903, 6.388], [7.726, 0.898, 5.696], [8.863, 3.352, 9.694], [2.557, 5.004, 11.629], [0.268, 4.088, 5.652], [0.856, 7.983, 5.753], [8.391, 4.834, 23.635], [9.672, 8.436, 19.989], [1.847, 3.082, 23.259], [0.715, 3.237, 17.479], [8.389, 1.335, 23.631], [0.376, 10.083, 21.874], [9.762, 8.332, 22.161], [5.667, 3.186, 18.811], [5.878, 7.411, 17.448], [0.374, 3.084, 21.872], [5.586, 6.78, 19.357], [7.089, 5.354, 19.527], [9.91, 9.987, 18.076], [3.099, 10.09, 21.676], [4.324, 8.174, 20.055], [1.848, 10.083, 23.262], [1.848, 6.581, 23.255], [7.099, 6.582, 23.263], [1.832, 4.34, 19.652], [0.267, 2.948, 19.392], [4.514, 8.334, 22.158], [2.944, 10.325, 19.589], [3.142, 8.334, 23.628], [10.252, 10.277, 16.191], [8.802, 6.581, 19.424], [0.427, 6.634, 18.784], [7.095, 3.082, 23.26], [2.944, 6.898, 14.393], [7.491, 3.351, 19.758], [8.251, 3.036, 16.28], [0.699, 1.333, 23.688], [6.599, 1.689, 16.41], [3.142, 4.832, 23.626], [9.762, 1.333, 22.16], [7.387, 7.594, 16.066], [5.951, 8.336, 23.688], [5.624, 3.081, 21.87], [3.471, 8.142, 16.556], [8.675, 3.031, 18.17], [8.905, 1.189, 15.702], [5.724, 1.24, 18.227], [3.1, 6.584, 21.672], [7.069, 1.271, 19.766], [5.626, 6.584, 21.873], [4.509, 1.332, 22.16], [0.701, 4.835, 23.685], [8.622, 9.205, 15.61], [8.35, 10.083, 21.677], [7.097, 10.083, 23.26], [9.76, 4.833, 22.16], [8.392, 8.333, 23.633], [3.55, 3.188, 19.386], [0.701, 8.33, 23.686], [2.308, 6.367, 19.562], [8.298, 10.042, 19.53], [4.369, 1.347, 20.032], [7.198, 8.051, 19.691], [1.808, 2.936, 15.349], [6.907, 4.501, 16.29], [8.348, 6.583, 21.677], [0.376, 6.582, 21.866], [5.95, 4.832, 23.685], [7.19, 10.191, 17.841], [9.534, 4.593, 20.047], [4.513, 4.832, 22.156], [5.948, 1.332, 23.686], [3.095, 3.078, 21.673], [3.141, 1.334, 23.636], [4.343, 5.037, 20.085], [8.346, 3.086, 21.676], [1.872, 8.714, 19.201], [5.628, 10.084, 21.867], [3.54, 2.328, 17.447], [3.151, 6.323, 16.104], [0.895, 3.949, 16.116], [4.958, 8.865, 17.001], [6.105, 9.296, 15.719], [2.393, 9.232, 15.778], [1.878, 1.568, 19.496], [8.605, 6.981, 17.472], [4.916, 2.353, 13.518], [9.66, 1.367, 20.08], [5.89, 4.948, 15.186], [9.968, 3.977, 15.531], [5.847, 3.843, 14.14], [7.367, 0.062, 16.038], [4.352, 10.186, 18.027], [1.909, 0.476, 16.18], [6.565, 6.285, 14.732], [1.587, 5.284, 16.169], [3.376, 6.165, 18.005], [0.367, 8.386, 18.363], [0.854, 8.601, 16.476], [4.53, 5.204, 15.798]]}, "structure_after_r2SCAN": {"cell_angstrom": [10.5, 10.5, 29.0], "elements": "O O O Si O O Si Si O O O O O O Si O O Si Si O O O Si O O Si Si Si Si O O O Si Si O O O O O O O O O Si O Si O O O O O O Si Si Si O Si O Si O Si O O Si O Si Si O O O O O O O Hf O O O Hf O O O Hf O O O O Hf Hf Hf O Hf Hf Hf O Hf Hf O Hf O Hf Hf O O O Hf Hf O O O O O Hf O O O Hf O O O Hf Hf O Hf O Hf Hf O O O O O O O O O Hf O O O O O O O O Al P Al O Al O O Al O P O O Al O O O O O Al O O", "tags": "0010101110110011100001100000111101010111100011001100110001111111000011002121222112111212221121211121112122122111121222122221211111122211222212121111111111111111111111", "positions_angstrom": [[1.993, 1.491, 8.906], [4.124, 2.274, 7.51], [2.444, 8.147, 12.011], [9.264, 4.665, 5.985], [8.858, 9.229, 10.287], [5.684, 2.677, 5.478], [5.102, 10.487, 9.433], [3.753, 3.938, 11.273], [7.846, 1.02, 10.233], [8.797, 4.752, 7.54], [7.514, 8.349, 12.271], [0.909, 5.698, 9.642], [2.145, 7.383, 7.97], [10.11, 0.345, 8.662], [6.481, 5.33, 10.612], [10.288, 8.854, 12.488], [3.397, 3.606, 9.74], [0.971, 0.713, 7.899], [4.201, 2.12, 5.904], [4.209, 0.537, 5.542], [8.827, 8.846, 5.995], [3.829, 2.821, 12.394], [8.655, 10.467, 9.265], [0.707, 1.694, 6.616], [6.186, 9.282, 5.974], [2.077, 8.446, 6.737], [9.853, 7.606, 6.305], [4.667, 9.713, 6.362], [3.464, 1.868, 15.859], [4.961, 8.104, 12.566], [7.899, 5.068, 11.404], [6.661, 4.703, 9.128], [0.854, 7.152, 8.934], [8.962, 3.844, 11.229], [7.365, 2.613, 7.609], [5.188, 4.71, 11.305], [4.688, 10.034, 7.951], [4.606, 1.563, 14.819], [0.456, 6.48, 12.083], [0.805, 8.256, 10.105], [3.12, 9.484, 14.014], [10.065, 7.369, 7.931], [2.804, 2.816, 5.331], [7.881, 3.848, 8.527], [4.794, 1.365, 9.974], [7.704, 1.326, 11.855], [1.689, 9.894, 7.342], [1.978, 3.761, 7.608], [0.018, 4.062, 11.544], [6.248, 6.906, 10.509], [3.549, 8.567, 6.062], [7.71, 10.076, 7.998], [3.485, 8.094, 13.248], [1.045, 5.252, 11.211], [2.926, 2.761, 8.477], [8.186, 3.61, 5.312], [1.425, 3.113, 6.222], [5.767, 9.359, 10.353], [8.821, 9.233, 11.907], [8.577, 0.169, 12.596], [6.099, 8.193, 11.451], [8.508, 2.679, 12.236], [6.282, 1.37, 12.524], [0.9, 7.976, 11.696], [9.304, 6.249, 5.568], [7.235, 2.443, 5.987], [7.643, 9.903, 6.388], [7.726, 0.898, 5.696], [8.869, 3.36, 9.693], [2.543, 4.965, 11.676], [0.268, 4.088, 5.652], [0.856, 7.983, 5.753], [9.041, 4.91, 23.379], [10.291, 8.486, 19.752], [2.497, 3.157, 23.003], [1.302, 3.199, 17.254], [9.038, 1.41, 23.374], [1.025, 10.158, 21.618], [10.412, 8.407, 21.904], [6.298, 3.25, 18.558], [6.513, 7.479, 17.179], [1.023, 3.159, 21.616], [6.166, 6.807, 19.062], [7.705, 5.411, 19.285], [10.425, 10.029, 17.861], [3.748, 10.165, 21.42], [5.007, 8.258, 19.812], [2.497, 10.158, 23.005], [2.498, 6.656, 22.999], [7.748, 6.657, 23.007], [2.486, 4.425, 19.393], [0.917, 3.02, 19.176], [5.163, 8.41, 21.901], [3.59, 10.414, 19.332], [3.792, 8.41, 23.371], [10.823, 10.243, 15.972], [9.418, 6.612, 19.131], [1.041, 6.713, 18.575], [7.744, 3.157, 23.004], [3.312, 6.866, 14.263], [8.128, 3.386, 19.487], [8.878, 3.059, 15.973], [1.348, 1.408, 23.431], [7.221, 1.713, 16.103], [3.792, 4.907, 23.369], [10.411, 1.408, 21.904], [7.968, 7.57, 15.75], [6.6, 8.411, 23.431], [6.273, 3.156, 21.613], [4.16, 8.226, 16.243], [9.239, 3.131, 17.863], [9.54, 1.196, 15.474], [6.334, 1.321, 17.914], [3.75, 6.659, 21.415], [7.698, 1.306, 19.456], [6.276, 6.659, 21.617], [5.159, 1.407, 21.904], [1.35, 4.91, 23.429], [9.23, 9.183, 15.384], [8.999, 10.158, 21.42], [7.746, 10.158, 23.003], [10.409, 4.908, 21.904], [9.042, 8.408, 23.377], [4.198, 3.256, 19.171], [1.35, 8.405, 23.43], [2.908, 6.46, 19.349], [8.801, 10.007, 19.253], [5.028, 1.398, 19.788], [7.835, 8.117, 19.401], [2.446, 2.989, 15.162], [7.483, 4.46, 15.899], [8.998, 6.658, 21.421], [1.026, 6.657, 21.609], [6.599, 4.908, 23.428], [7.712, 10.2, 17.538], [10.173, 4.66, 19.79], [5.162, 4.908, 21.899], [6.597, 1.407, 23.43], [3.744, 3.153, 21.416], [3.79, 1.409, 23.379], [4.992, 5.107, 19.838], [8.995, 3.161, 21.419], [2.502, 8.785, 19.065], [6.278, 10.159, 21.611], [4.162, 2.396, 17.262], [3.723, 6.39, 15.932], [1.513, 3.976, 15.932], [5.634, 8.955, 16.725], [6.73, 9.313, 15.39], [2.955, 9.298, 15.685], [2.536, 1.649, 19.3], [9.157, 6.932, 17.182], [5.171, 2.38, 13.365], [10.29, 1.509, 19.842], [6.369, 4.958, 14.916], [10.613, 4.027, 15.296], [6.131, 3.884, 13.876], [7.972, 0.076, 15.73], [4.962, 10.259, 17.746], [2.481, 0.522, 16.147], [7.038, 6.289, 14.439], [2.206, 5.293, 16.115], [4.038, 6.348, 17.827], [0.979, 8.492, 18.237], [1.476, 8.63, 16.426], [5.099, 5.268, 15.685]]}, "run_times": ["melt and quench of 2 cells with the learned potential PET-MAD, 64 runs (166 atoms): 2,057 to 5,194 s each on 4 vCPUs (AMD EPYC, Intel Xeon).", "r²SCAN relaxation, 127 runs (166 atoms): 99 to 726 s each on 16 vCPUs (AMD EPYC, Intel Xeon).", "HSE06 single point, 4 runs (166 atoms): 439 to 823 s each on 16 vCPUs (AMD EPYC, Intel Xeon)."]}